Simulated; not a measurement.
{"formula": "La4SiAs2S", "space_group": "P2/m", "property": "plasma frequency and Fermi velocity", "method": {"name": "r²SCAN+rVV10", "program": "The DFT code and BoltzTraP2 26.3.1", "known_error": "In our tests on 28 metals, its plasma frequencies missed the measured ones by 13% in the median and were mostly too high, most of all in the magnets Fe and FeSn, at 1.7 and 2.6 times the measured."}, "notes": ["BoltzTraP2 interpolated the bands from 1808 irreducible k-points. The sums over the Fermi surface are at 300 K, without spin–orbit coupling. The plasma frequency is Drude's, unscreened. All electrons are taken to have one mean free path λ, which isn't calculated. Correlations that make electrons heavier are left out."], "structure": {"cell": {"a": 7.495, "b": 4.322, "c": 7.503, "beta": 109.38}, "sites": [["La", "2m", 0.2477, 0, 0.7504], ["La", "2n", 0.2502, 0.5, 0.249], ["Si", "1a", 0, 0, 0], ["As", "1f", 0, 0.5, 0.5], ["As", "1g", 0.5, 0, 0.5], ["S", "1e", 0.5, 0.5, 0]], "relaxed_in": "r²SCAN+rVV10", "starting_structure": "a calculated one from the Alexandria database"}, "values": {"plasma_frequency_eV": 1.61, "rms_fermi_velocity_1e5_m_per_s": 4.87, "resistivity_times_mean_free_path_1e-16_ohm_m2": 95.3, "lowest_plasma_frequency_eV": 1.4, "highest_plasma_frequency_eV": 1.79, "resistivity_times_mean_free_path_along_best_axis_1e-16_ohm_m2": 75.7, "resistivity_times_mean_free_path_along_worst_axis_1e-16_ohm_m2": 123}, "ground_state": {"method": "r²SCAN+rVV10", "program": "dft", "energy_above_hull_meV_per_atom": 46, "magnetic_order": "none"}, "notes_on_the_results": {"notes": ["The plasma frequency is 1.79 eV along b, 1.61 at 7° from [10−1] and 1.40 at 7° from [101], with a root mean square of 1.61. On their own k-mesh, these sums have 0.12 states per eV and atom at the Fermi level.", "The resistivity times λ is 75.7 × 10⁻¹⁶ Ω m² along b, 98.4 at 10° from [10−1] and 123 at 10° from [101], with a harmonic mean of 95.3."]}, "run_times": {"this_property": ["r²SCAN+rVV10 single point with band energies, 7 runs (8 atoms, 224 k-points): from 14 s (bands at 100 k-points) to 54 s (bands at 1,808 k-points) on 16 vCPUs (AMD EPYC), summing to 2.8 min.", "BoltzTraP2, band interpolation and Boltzmann transport, 4 runs (8 atoms, 5 bands): from 2 s (100 irreducible k-points) to 12 s (1,808 irreducible k-points) on 4 vCPUs (Intel Xeon), summing to 19 s.", "Together these used 46 vCPU-minutes."]}}